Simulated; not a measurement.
{"formula": "GdYF6", "space_group": "P-6", "property": "magnetocrystalline anisotropy and orbital moments", "method": {"name": "r²SCAN with spin–orbit coupling, in the projected form, by second variation, and then self-consistently", "program": "dft", "known_error": "On insulators of Gd and Eu in our tests, the results that passed our checks missed the measured anisotropy by up to 0.4 meV for each such atom. r²SCAN has no unique form for spins that can tilt. On 60 random magnets with small cells, in the DFT code but with older PAW data and coarser k-meshes, the spin–orbit part in its multicollinear form, which we trust less, differed from the projected form's by a median of 21%, and had the other sign for 6."}, "notes": ["These values belong to the calculated collinear order, which may well not be the real one, and another order would have others.", "A half-filled f shell has next to no orbital moment, so its own anisotropy is small. In our tests on gadolinium and on compounds of it and of europium, the results that passed our checks missed the measured anisotropy by up to 0.4 meV for each such atom in insulators, in r²SCAN, and by up to 1.8 in metals, in PBEsol.", "The anisotropy is for 0 K, and includes the dipolar energy. We haven't tested the orbital moments against measurements.", "The remaining notes are on the crystal's structure and ground state.", "The gap of a halide in r²SCAN is typically 25 to 35% too narrow, by our tests.", "r²SCAN can choose the wrong magnetic order, or give one to a crystal that really has none."], "caution": "Some of these results are doubtful; see the notes after them.", "structure": {"cell": {"a": 5.922, "c": 3.618}, "sites": [["Gd", "1a", 0, 0, 0], ["Y", "1d", "1/3", "2/3", 0.5], ["F", "3j", 0.0738, 0.4232, 0], ["F", "3k", 0.2621, 0.2523, 0.5]], "relaxed_in": "r²SCAN", "starting_structure": "a calculated one from the Open Quantum Materials Database"}, "values": {"anisotropy_constant_MJ_per_m3": 0.17, "anisotropy_energy_meV_per_magnetic_atom": 0.12, "easy_axis": "c", "direction_is_clear_of_the_known_error": false, "spin_magnetisation_T": 0.74, "orbital_moments_μB": {"spins along c": {"Gd": 0.013}, "spins along a": {"Gd": 0.013}}}, "ground_state": {"method": "r²SCAN", "program": "dft", "energy_above_hull_meV_per_atom": 21, "magnetic_order": "ferromagnetic", "kind_of_order_is_decided_in_this_method": false}, "notes_on_the_results": {"notes": ["Spin–orbit coupling is added to the collinear state by second variation, and then self-consistently. In r²SCAN the spin moments within atomic spheres are Gd 6.88 μB. Without spin–orbit coupling, and on a rough k-mesh, the gap is about 6.4 eV. With the coupling, the narrowest in the self-consistent runs is 6.12 eV.", "The easy axis comes out as c. Spins at right angles to it, along a, cost 0.118 meV per magnetic atom more, so K = 0.172 MJ/m³. K is less than semilocal functionals can miss by for half-filled f shells, so which direction is easier isn't settled.", "In meV per magnetic atom, the energy along a less that along c is made of −0.008 from spin–orbit coupling in second variation, +0.000 from making it self-consistent and +0.126 from the dipolar fields between the atoms (without a sample's shape). Half the change in each element's spin–orbit energy is Gd +0.000, Y +0.000, F −0.003. That splits what two elements cause together equally between them, and would add up to the first part if second order were exact. Here the shares add up to −0.004, which is far from it, so they are at best a rough guide to which element causes the anisotropy.", "Orbital moments are means over a site's atoms, projected on orthogonalised (Löwdin) atomic orbitals, in second variation, and positive where parallel to the atom's spin.", "The anisotropy field 2|K|/M would be 0.58 T and the hardness 0.63, but no field, magnetic hardness or energy product is given as a value, since K's sign isn't settled.", "The dipolar part is summed over the spin density of the run without spin–orbit coupling. It leaves out each atom's field on itself, taking an atom to be all the points that lie nearest to it. With touching spheres as the atoms, it would be +0.125 meV per magnetic atom, in place of +0.126.", "In its projected form, r²SCAN sees the spin density only along the direction that is being tested, so a tilt of the spins away from that direction has no exchange field.", "The finest k-mesh has 896 points, with a smearing of 0.05 eV. The directions are compared by their free energies at that smearing. The PAW data and the cutoff, of 627 eV, are the defaults of the DFT code.", "The remaining notes are on the crystal's structure and ground state.", "The magnetic order is undecided, since the lowest states are too close to rank with confidence.", "The gap depends on the order: in r²SCAN and on the same k-points, another state, with opposed spins and no net moment, has a gap that is 0.18 eV wider."]}, "run_times": {"this_property": ["r²SCAN single point (8 atoms, 112 k-points, spin-polarised): 7 s on 8 vCPUs (Intel Xeon).", "NumPy and SciPy, dipolar sum over the spin density: 2 s on 8 vCPUs (Intel Xeon).", "r²SCAN single point with force-theorem magnetic anisotropy, continued from the converged state (8 atoms, 112 k-points, 896-point k-mesh for the non-self-consistent bands, spin-polarised): 36 s on 8 vCPUs (Intel Xeon).", "r²SCAN+SOC single point, 2 runs (8 atoms, 896 k-points, non-collinear): 74 s to 3.0 min each on 8 vCPUs (Intel Xeon).", "Together these used 40 vCPU-minutes."]}}